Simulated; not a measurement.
{"formula": "Sr2PaP3", "space_group": "C2/m", "property": "Bader charges", "method": {"name": "r²SCAN+rVV10, with Bader's analysis of the density", "program": "our DFT code", "known_error": "In our tests on over 100 crystals, our DFT code's and VASP's mean charges of an element differed by 0.01 e in the median, and by about 0.3 e at most, in perchlorates, where our DFT code's match a calculation with all the electrons."}, "notes": ["A Bader charge is not an oxidation state: in a salt it's usually smaller, and in an alloy it also counts how the atoms share the space.", "Our own script averages the atoms' charges, and gives any maximum of the density on a bond between two like atoms of a non-metal or metalloid to those atoms.", "The values leave out spin–orbit coupling.", "The remaining notes are on the crystal's structure and ground state.", "Few compounds of Pa have been made, so a missing competing phase is likelier than usual.", "The gap in r²SCAN+rVV10 is typically 20 to 30% too narrow, by our tests."], "structure": {"cell": {"a": 7.295, "b": 12.633, "c": 7.352, "beta": 109.41}, "sites": [["Sr", "2a", 0, 0, 0], ["Sr", "2d", 0, 0.5, 0.5], ["Sr", "4g", 0, 0.3387, 0], ["Pa", "4h", 0, 0.1677, 0.5], ["P", "4i", 0.2136, 0, 0.7194], ["P", "8j", 0.2461, 0.1802, 0.2807]], "relaxed_in": "r²SCAN+rVV10", "starting_structure": "a calculated one from the Alexandria database"}, "values": {"mean_charges_e": {"Sr": 1.43, "Pa": 2.02, "P": -1.63}, "mean_basin_volumes_Å3": {"Sr": 19.3, "Pa": 20.8, "P": 33.4}}, "ground_state": {"method": "r²SCAN+rVV10", "program": "our DFT code", "energy_above_hull_meV_per_atom": 0, "magnetic_order": "none"}, "run_times": {"this_property": ["Our DFT code, r²SCAN+rVV10 single point with Bader charges (12 atoms, 5×5×5 k-mesh): 31 s on 16 vCPUs (Intel Xeon)."]}}